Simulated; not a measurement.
{"series": "Capture at the levels of P_N in β-Si₃N₄", "what_changes": "the charge", "about": "These values are gathered from the members' own records, and the series may have further members that aren't given here. A pair of members is compared in the methods that have both. The methods disagree on it if two put it in opposite orders, each by more than any stated margin, and it's otherwise too close to tell if one is within that margin. Signs are counted likewise. A percentage is null where the mean size is within the margin. Agreement between methods doesn't show that they're right.", "quantities": [{"quantity": "the level above the valence band, in eV", "methods_and_checks": ["DFT, in supercells of 120 to 224 sites, with the screened hybrid HSE06, r²SCAN with 1/ε∞ of exact exchange (DD-r²SCAN), the middle-range hybrid HISS and plain r²SCAN. Each has its own band edges and its own curves, along the line between the two charges' minima. A small v is a vacancy. HSE06's levels passed their lab check, missing 55 measured ones, mostly in Si, Ge and GaN, by 0.13 eV on average (10% of the gap), while HISS's and r²SCAN's failed it. HSE06's differences within a host missed by 0.14 eV, nearly their own mean size, its only three in oxides were about 0.4 eV too shallow, and no gate oxide or silicon nitride was checked."], "members": [{"member": "(+2/+1)", "note": "It lies on site 1 of N's 2 kinds (3 Si at a mean 1.73 Å in the crystal). +1 is never the stable charge. Its own record has further notes.", "HSE06": 1.65, "DD-r²SCAN": 2.06, "HISS": 2.1, "r²SCAN": 0.89}, {"member": "(0/-1)", "note": "It lies on site 2 of N's 2 kinds (3 Si at a mean 1.74 Å in the crystal). -1 is never the stable charge.", "HSE06": 5.3, "DD-r²SCAN": 5.82, "HISS": 5.9, "r²SCAN": 4.6}], "agreement": {"margin": 0.03, "all methods": {"on_each_member's_sign": {"disagree": 0}, "on_each_pair's_order": {"disagree": 0}}, "DD-r²SCAN against HSE06": {"on_each_member's_sign": {"disagree": 0}, "on_each_pair's_order": {"disagree": 0}, "mean_difference": 0.465, "mean_absolute_difference_as_percent_of_the_mean_size": 13.4, "mean_absolute_difference_in_changes_between_members_as_percent_of_their_mean_size": 3.0}, "HISS against HSE06": {"on_each_member's_sign": {"disagree": 0}, "on_each_pair's_order": {"disagree": 0}, "mean_difference": 0.525, "mean_absolute_difference_as_percent_of_the_mean_size": 15.1, "mean_absolute_difference_in_changes_between_members_as_percent_of_their_mean_size": 4.1}, "r²SCAN against HSE06": {"on_each_member's_sign": {"disagree": 0}, "on_each_pair's_order": {"disagree": 0}, "mean_difference": -0.73, "mean_absolute_difference_as_percent_of_the_mean_size": 21.0, "mean_absolute_difference_in_changes_between_members_as_percent_of_their_mean_size": 1.6}}}, {"quantity": "the mean of the two charges' relaxation energies, in eV", "methods_and_checks": ["DFT, in supercells of 120 to 224 sites, with the screened hybrid HSE06, r²SCAN with 1/ε∞ of exact exchange (DD-r²SCAN), the middle-range hybrid HISS and plain r²SCAN. Each has its own band edges and its own curves, along the line between the two charges' minima. A small v is a vacancy. These missed their lab check: 20 in HSE06, mostly in GaN, were too large by 0.17 eV on average (53% of their mean), as an offset and not a factor, though changes within a host were good to 28%."], "members": [{"member": "(+2/+1)", "note": "It lies on site 1 of N's 2 kinds (3 Si at a mean 1.73 Å in the crystal). +1 is never the stable charge. Its own record has further notes.", "HSE06": 1.84, "DD-r²SCAN": 1.96, "HISS": 2.07, "r²SCAN": 1.7}, {"member": "(0/-1)", "note": "It lies on site 2 of N's 2 kinds (3 Si at a mean 1.74 Å in the crystal). -1 is never the stable charge. HSE06's and r²SCAN's rest on an extended curve.", "HSE06": 1.71, "DD-r²SCAN": 1.52, "HISS": 1.51, "r²SCAN": 1.69}], "agreement": {"margin": 0.03, "all methods": {"on_each_member's_sign": {"disagree": 0}, "on_each_pair's_order": {"agree": 0, "disagree": 0}}, "DD-r²SCAN against HSE06": {"on_each_member's_sign": {"disagree": 0}, "on_each_pair's_order": {"disagree": 0}, "mean_difference": -0.035, "mean_absolute_difference_as_percent_of_the_mean_size": 8.7, "mean_absolute_difference_in_changes_between_members_as_percent_of_their_mean_size": 238.5}, "HISS against HSE06": {"on_each_member's_sign": {"disagree": 0}, "on_each_pair's_order": {"disagree": 0}, "mean_difference": 0.015, "mean_absolute_difference_as_percent_of_the_mean_size": 12.1, "mean_absolute_difference_in_changes_between_members_as_percent_of_their_mean_size": 330.8}, "r²SCAN against HSE06": {"on_each_member's_sign": {"disagree": 0}, "on_each_pair's_order": {"agree": 0, "disagree": 0}, "mean_difference": -0.08, "mean_absolute_difference_as_percent_of_the_mean_size": 4.5, "mean_absolute_difference_in_changes_between_members_as_percent_of_their_mean_size": 92.3}}}, {"quantity": "the classical barrier to capturing an electron, in eV, where the level is in the gap and the curves give one under 2.5", "methods_and_checks": ["DFT, in supercells of 120 to 224 sites, with the screened hybrid HSE06, r²SCAN with 1/ε∞ of exact exchange (DD-r²SCAN), the middle-range hybrid HISS and plain r²SCAN. Each has its own band edges and its own curves, along the line between the two charges' minima. A small v is a vacancy. These missed their lab check: half of 16 in HSE06 were 0.12 to 2.3 eV where the measured activation energy is under 0.09, so a high one doesn't show that the real capture is slow."], "members": [{"member": "(+2/+1)", "note": "It lies on site 1 of N's 2 kinds (3 Si at a mean 1.73 Å in the crystal). +1 is never the stable charge. Its own record has further notes. HSE06's is over 2.5."}, {"member": "(0/-1)", "note": "It lies on site 2 of N's 2 kinds (3 Si at a mean 1.74 Å in the crystal). -1 is never the stable charge. HSE06's, DD-r²SCAN's and r²SCAN's rest on an extended curve.", "DD-r²SCAN": 0.03}]}, {"quantity": "the classical barrier to capturing a hole, in eV, where the level is in the gap and the curves give one under 2.5", "methods_and_checks": ["DFT, in supercells of 120 to 224 sites, with the screened hybrid HSE06, r²SCAN with 1/ε∞ of exact exchange (DD-r²SCAN), the middle-range hybrid HISS and plain r²SCAN. Each has its own band edges and its own curves, along the line between the two charges' minima. A small v is a vacancy. These missed their lab check: half of 16 in HSE06 were 0.12 to 2.3 eV where the measured activation energy is under 0.09, so a high one doesn't show that the real capture is slow."], "members": [{"member": "(+2/+1)", "note": "It lies on site 1 of N's 2 kinds (3 Si at a mean 1.73 Å in the crystal). +1 is never the stable charge. Its own record has further notes.", "HSE06": 0.0, "DD-r²SCAN": 0.08, "HISS": 0.03}, {"member": "(0/-1)", "note": "It lies on site 2 of N's 2 kinds (3 Si at a mean 1.74 Å in the crystal). -1 is never the stable charge. HSE06's rests on an extended curve."}]}]}